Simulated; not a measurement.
{"formula": "Ra2In2O5", "space_group": "Ima2", "property": "point defect", "of": {"defect": "Ra on In's site", "site": ["In", "4b", 0.25, 0.5599, 0.0163]}, "method": {"name": "HSE06 supercell at one k-point, with the atoms held where r²SCAN left them after a search in PBEsol, and corrected for its size", "program": "VASP 6.6.1, with our DFT code for the band gap and the permittivities, and pydefect 0.10.1 for the correction", "known_error": "This sort of defect wasn't checked systematically, but donors' levels deeper than 0.1 eV were 0.3 eV from measured ones on average, and anion vacancies' 0.5 eV; it binds localised holes less deeply than our study in r²SCAN, by up to 2 eV in the widest gaps."}, "notes": ["VASP then ran HSE06 on three of the defect's structures and on the perfect cell, with the atoms held. Those are the states that were stable in r²SCAN or might become so, and the hybrid hasn't tested any other charge. The valence-band top is the perfect cell's highest level, moved by r²SCAN's step from its k-point to the true top, and the gap of 1.9 eV is HSE06's by our DFT code. These values leave out spin–orbit coupling, which hardly changes the ground state's gap.", "Only the nearest neighbours are listed, so longer bonds may be left out.", "The remaining notes are on the crystal's structure and ground state.", "Nearly all the compounds of Ra from which the hull is built are copies of like elements' compounds, so a missing competing phase is likelier than usual.", "The gap of an oxide of Zn, Cd, In or tetravalent Sn in r²SCAN is often half the real one."], "structure": {"cell": {"a": 16.945, "b": 6.203, "c": 6.092}, "sites": [["Ra", "8c", 0.1112, 0.0101, 0], ["In", "4a", 0, 0, 0.4961], ["In", "4b", 0.25, 0.5599, 0.0163], ["O", "4b", 0.25, 0.6521, 0.3433], ["O", "8c", 0.0064, 0.7459, 0.2497], ["O", "8c", 0.1366, 0.0491, 0.4784]], "relaxed_in": "r²SCAN", "starting_structure": "a guess, made by putting other elements into another crystal's structure, with its cell estimated from like compounds, by learned potentials and a fit to DFT's volumes"}, "values": {"host_band_gap_eV": 1.89, "stable_charges": [0, -1], "further_charges_may_be_stable": true, "transition_levels": [{"charges": "0/-1", "above_valence_band_eV": 0.83, "below_conduction_band_eV": 1.06}]}, "ground_state": {"method": "r²SCAN", "program": "our DFT code", "energy_above_hull_meV_per_atom": 10, "magnetic_order": "none"}, "notes_on_the_results": {"notes": ["Charges from +1 to −1 were calculated, in a supercell of 72 atoms whose images lie 9.5 Å apart. There, at one mean-value k-point, away from Γ, VASP relaxed ten defect structures with PBEsol, and then, with r²SCAN, the best at each charge that the defect held. A relaxation stops, often at its first step in the second functional, once it is predicted to gain under 4 meV more in the first or 8 meV in the second, and that gain is counted. One that runs out of steps may have up to 50 meV left. The size correction (after Kumagai and Oba) uses a static permittivity of 13.5 to 16.4 by axis. Of two sites it is on the one that is lowest at a charge of −1, by 0.75 eV in PBEsol. Its other charges were started only there, and on another site its levels may differ.", "As the Fermi level rises through the gap, the defect's charge goes from 0 to −1. (0/−1) lies 0.83 eV above the valence-band top and 1.06 eV below the conduction-band bottom. No positive state was found to be stable in the gap (but no starting structure put a second hole into the first one's distortion).", "Counting from the valence-band top, the study from r²SCAN's energies, in the same gap, has (0/−1) at 1.19 eV. That study's energy at a charge of 0 isn't plain r²SCAN's, whose self-interaction tends to spread a carrier. The trapped hole's energy is taken from its orbital, as calculated in the same structure without that carrier.", "At a charge of −1, it has 4 O at 2.43 to 2.57 Å, where In had 4 O at 2.06 Å, and lies 0.7 Å off the site. At a charge of 0, with one unpaired electron and 90% of the atoms' spin on three O, it has 4 O at 2.39 to 2.52 Å, where In had 4 O at 2.06 Å, and lies 0.6 Å off the site.", "With self-interaction taken out, the study in r²SCAN traps a hole 1.19 eV from the valence-band top, at a charge of 0. Methods can differ by half an eV or more on such a carrier, even on one structure."]}, "run_times": {"this_property": ["Our DFT code, r²SCAN single point (18 atoms, 32 k-points): 44 s on 4 vCPUs (Intel Xeon).", "Our DFT code, HSE06 single point with band energies (18 atoms, 32 k-points, bands at 1 k-point): 2.8 min on 32 vCPUs (Intel Xeon).", "Our DFT code, r²SCAN single point with band energies (18 atoms, 64 k-points, bands at 4 k-points): 84 s on 4 vCPUs (Intel Xeon).", "Our DFT code, r²SCAN DFPT Γ-point phonons, permittivity and Born charges with their ground state (18 atoms, 75 k-points, 192-point k-mesh for the field's response in a reduced basis): 44 min on 16 vCPUs (Intel Xeon).", "pydefect, finite-size charge corrections, 16 runs: 2 to 4 s each on 4 vCPUs, summing to 42 s.", "Its runs, timed or not, include those on the perfect crystal, and the semilocal search for the defect's structures."]}}